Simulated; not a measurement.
{"formula": "Li6RuN4", "space_group": "P4_2/nmc", "property": "band gap", "method": {"name": "HSE06, without phonons or spin–orbit coupling", "program": "dft", "known_error": "In our one test on a magnet of a 4d or 5d metal HSE06's gap was about 2 eV wider than the measured one, and in 44 magnetic insulators of 3d metals it missed by 0.7 eV on average."}, "notes": ["An atomic sphere holds only a third to three quarters of a 4d or 5d ion's spin.", "The remaining notes are on the crystal's structure and ground state.", "r²SCAN can choose the wrong magnetic order, or give one to a crystal that really has none."], "caution": "Some of these results are doubtful; see the notes after them.", "values": {"band_gap_eV": 1.48, "gap_type": "direct", "valence_top_at": "Z", "conduction_bottom_at": "Z", "least_direct_gap_eV": 1.48, "sizes_of_the_largest_moments_within_atomic_spheres_μB": {"Ru": 0.83, "N": 0.13}}, "structure": {"origin_choice": 2, "cell": {"a": 6.605, "c": 4.866}, "sites": [["Li", "4d", 0.25, 0.25, 0.1595], ["Li", "8f", 0.5351, 0.4649, 0.25], ["Ru", "2a", 0.75, 0.25, 0.75], ["N", "8g", 0.25, 0.5056, 0.4438]], "relaxed_in": "r²SCAN", "starting_structure": "a calculated one from the Materials Project"}, "ground_state": {"method": "r²SCAN", "program": "dft", "energy_above_hull_meV_per_atom": 0, "band_gap_eV": 0.49, "magnetic_order": "antiferromagnetic"}, "notes_on_the_results": {"notes": ["HSE06 can hold up moments and open a false gap in a compound of a 4d or 5d metal that is really a metal, as many ruthenates and molybdates are.", "The remaining notes are on the crystal's structure and ground state.", "The ground state leaves out spin–orbit coupling, which is strong on Ru, and can change or remove the moments, and with them the order and any gap."]}, "run_times": {"this_property": ["HSE06 single point with band energies (22 atoms, 54 k-points, bands at 4 k-points, spin-polarised): 57 s on 16 vCPUs (Intel Xeon)."]}}